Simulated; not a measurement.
{"formula": "Au3GeBi", "space_group": "Imma", "property": "electric field gradients and quadrupole couplings", "method": {"name": "r²SCAN", "program": "dft", "known_error": "These runs use's own PAW data, which differ from the ground state's."}, "notes": ["Spin–orbit coupling is left out, which can move the gradients at and beside Au and Bi. In our tests it moved some heavy elements' by next to nothing, and Bi's in Bi₂Se₃ by over half."], "values": {"sites": {"Au1": {"Vzz_1e21_V_per_m2": -11.8, "asymmetry": 0.46, "isotope": "197Au", "quadrupole_coupling_size_MHz": 156, "highest_NQR_line_MHz": 80.5}, "Au2": {"Vzz_1e21_V_per_m2": -10.7, "asymmetry": 0.15, "isotope": "197Au", "quadrupole_coupling_size_MHz": 142, "highest_NQR_line_MHz": 71.2}, "Au3": {"Vzz_1e21_V_per_m2": -10.8, "asymmetry": 0.69, "isotope": "197Au", "quadrupole_coupling_size_MHz": 143, "highest_NQR_line_MHz": 76.7}, "Ge": {"Vzz_1e21_V_per_m2": -4.19, "asymmetry": 0.32, "isotope": "73Ge", "quadrupole_coupling_size_MHz": 19.9, "highest_NQR_line_MHz": 3.29}, "Bi": {"Vzz_1e21_V_per_m2": -3.44, "asymmetry": 0.25, "Vzz_axis": "along c", "isotope": "209Bi", "quadrupole_coupling_size_MHz": 35.1, "highest_NQR_line_MHz": 5.81}}}, "structure": {"cell": {"a": 4.282, "b": 4.386, "c": 23.242}, "sites": [["Au", "4e", 0, 0.25, 0.0403], ["Au", "4e", 0, 0.25, 0.2925], ["Au", "4e", 0, 0.25, 0.7961], ["Ge", "4e", 0, 0.25, 0.1477], ["Bi", "4e", 0, 0.25, 0.5559]], "relaxed_in": "r²SCAN", "starting_structure": "a calculated one from the Alexandria database"}, "ground_state": {"method": "r²SCAN", "program": "dft", "energy_above_hull_meV_per_atom": 77, "magnetic_order": "none"}, "notes_on_the_results": {"notes": ["The gradients are for atoms at rest. Vzz is the tensor's principal value of largest size. A coupling is the size of eQVzz/h, for the isotope's tabulated quadrupole moment Q (Stone, IAEA, INDC(NDS)-0833, 2021, and for Bi arXiv:2503.19488). A site's number counts its element's sites in the structure's order.", "By Löwdin's projections in the DFT code, Bi's p orbital along the axis of Vzz holds 0.99 electrons, and the two across it 1.03 each on average. These counts move charge from anions to cations, so they compare only between sites with like neighbours, and to about 0.03 electron. In our tests an imbalance of under 0.2 electron followed the gradient poorly.", "The gradient at Au1, Au2 and Au3 is less sure than the known error says. Those of linear gold(I) were 11 to 38% too small, and those of square-planar gold(III) up to 1.9 mm/s off, most of all where the measured one is near zero.", "At Au1, Au2, Au3 and Ge, a coarser mesh of k-points may change the gradient by up to a quarter, or by 0.04 × 10²¹ V/m² where it is small."]}, "run_times": {"this_property": ["r²SCAN single point with electric field gradients (10 atoms, 1,920 k-points): 31 s on 16 vCPUs (Intel Xeon).", "r²SCAN single point with electric field gradients on a coarser k-mesh as a check (10 atoms, 880 k-points): 2.1 min on 4 vCPUs (Intel Xeon).", "r²SCAN single point (10 atoms, 480 k-points): 49 s on 4 vCPUs (Intel Xeon).", "Together these used 20 vCPU-minutes."]}}